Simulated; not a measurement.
{"formula": "Ca4NiO6", "space_group": "R-3c", "property": "point defect", "of": {"defect": "N on O's site"}, "method": {"name": "HSE06 supercell at one k-point, with the atoms held where r²SCAN left them after a search in PBEsol, and corrected for its size", "program": "VASP 6.6.1, with our DFT code for the band gap and the permittivities, and pydefect 0.10.1 for the correction"}, "notes": ["Charges from +1 to −1 were calculated, in a supercell of 88 atoms whose images lie 11.1 Å apart. There, at one mean-value k-point, away from Γ, VASP relaxed ten defect structures with PBEsol, and then, with r²SCAN, the best at each charge that the defect held. A relaxation stops, often at its first step in the second functional, once it is predicted to gain under 4 meV more in the first or 8 meV in the second, and that gain is counted. One that runs out of steps may have up to 50 meV left. The size correction (after Kumagai and Oba) uses a static permittivity of 15.2 to 16.2 by axis.", "Each charge's spin was chosen at a k-point that splits degenerate levels, and in PBEsol unless another came close there, so a higher one may be the true one. Only the nearest neighbours are listed, so longer bonds may be left out. The host's Ni may turn high-spin beside a defect, which wasn't sought, so lower states may have been missed.", "The remaining notes are on the crystal's structure and ground state.", "The gap in r²SCAN is typically 20 to 30% too narrow, by our tests."], "caution": "Some of these results are doubtful; see the notes after them.", "structure": {"cell": {"a": 9.093, "c": 11.075}, "sites": [["Ca", "6a", 0, 0, 0.25], ["Ca", "18e", 0.3714, 0, 0.25], ["Ni", "6b", 0, 0, 0], ["O", "36f", 0.0296, 0.1846, 0.4006]], "relaxed_in": "r²SCAN", "starting_structure": "a guess, made by putting other elements into another crystal's structure, and relaxing or resizing it with learned potentials"}, "values": {"host_band_gap_eV": 3.04, "stable_charges": [1, 0, -1], "transition_levels": [{"charges": "+1/0", "above_valence_band_eV": 1.02, "below_conduction_band_eV": 2.02}, {"charges": "0/-1", "above_valence_band_eV": 2.42, "below_conduction_band_eV": 0.62}]}, "ground_state": {"method": "r²SCAN", "program": "our DFT code", "energy_above_hull_meV_per_atom": 0, "magnetic_order": "none"}, "notes_on_the_results": {"notes": ["VASP then ran HSE06 on four of the defect's structures and on the perfect cell, with the atoms held. Those are the states that were stable in r²SCAN or might become so, and the hybrid hasn't tested any other charge. The valence-band top is the perfect cell's highest level, moved by r²SCAN's step from its k-point to the true top, and the gap of 3.0 eV is HSE06's by our DFT code.", "As the Fermi level rises through the gap, the defect's charge goes from +1 to 0, then −1. (+1/0) lies 1.02 eV above the valence-band top and 2.02 eV below the conduction-band bottom. (0/−1) lies 2.42 eV above the valence-band top and 0.62 eV below the conduction-band bottom.", "Counting from the valence-band top, the study from r²SCAN's energies, in the same gap, has (+1/0) at 1.20 eV; (0/−1) at 2.43 eV.", "At a charge of −1, it has 1 Ni at 1.91 Å and 5 Ca at 2.32 to 2.51 Å, where O had 1 Ni at 1.91 Å and 5 Ca at 2.28 to 2.57 Å. At a charge of 0, with one unpaired electron and 63% of the atoms' spin on one N, it has 1 Ni at 1.88 Å and 5 Ca at 2.37 to 2.61 Å, where O had 1 Ni at 1.91 Å and 5 Ca at 2.28 to 2.57 Å. At a charge of +1, with two unpaired electrons and 68% of the atoms' spin on one N, it has 1 Ni at 1.79 Å and 5 Ca at 2.39 to 2.67 Å, where O had 1 Ni at 1.91 Å and 5 Ca at 2.28 to 2.57 Å.", "Not every starting structure settled in the search for a distortion that traps a hole at a charge of −1, so a lower state at a charge of 0 may have been missed.", "In the study in r²SCAN, the last electron at a charge of −1 is bound hardly more deeply, if at all, than one that traps itself in the perfect crystal, which gains 0.56 eV with its self-interaction avoided. So it may belong or pass to the host, and that charge may not be stable. In such a compound of Ni, HSE06's gap may be too wide as well as too narrow, and the levels' depths err with it."], "on_the_method": {"known_error": "Only two deep acceptors' levels were checked, which were 0.06 and 0.13 eV deeper than measured."}}, "run_times": {"this_property": ["Our DFT code, r²SCAN single point (22 atoms, 32 k-points): 10 s on 4 vCPUs (Intel Xeon).", "Our DFT code, HSE06 single point (22 atoms, 32 k-points): 48 s on 16 vCPUs (Intel Xeon).", "Our DFT code, r²SCAN single point with band energies (22 atoms, 108 k-points, bands at 4 k-points): 24 s on 4 vCPUs (Intel Xeon).", "Our DFT code, r²SCAN DFPT Γ-point phonons, permittivity and Born charges with their ground state (22 atoms, 54 k-points, further k-points of its own for the field's response): 97 s on 16 vCPUs (Intel Xeon).", "pydefect, finite-size charge corrections, 18 runs: 2 to 4 s each on 4 vCPUs, summing to 47 s.", "Its runs, timed or not, include those on the perfect crystal, and the semilocal search for the defect's structures."]}}